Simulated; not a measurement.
{"formula": "TlTaOBr2Cl2", "space_group": "C2", "property": "vacancy", "of": {"defect": "Br vacancy", "charge": 0}, "method": {"name": "r²SCAN+rVV10 supercell, relaxed in a fixed cell", "program": "dft", "known_error": "In 25 pure metals the vacancy's energy was 0.3 eV from the measured one on average and up to 1.1 eV off, and five vacancies other than O's in compounds with a gap were 0.2 to 1.1 eV too low; no alloy or metallic compound was checked, and of magnetic compounds only two oxides, whose O vacancies were 0.3 and 0.9 eV too high."}, "notes": ["It is in a supercell of 63 atoms that repeats every 11.6 Å.", "In the compound the chemical potential of Br is at most its element's, and wherever it is lower, the vacancy costs less by as much.", "This functional tends to spread electrons that may really be localised, with a distortion and a deep level, and no starting structure was made to localise a single one.", "Only the neutral defect was calculated, though in a crystal with a gap a charged one may cost less.", "The values leave out spin–orbit coupling.", "The remaining notes are on the crystal's structure and ground state.", "The gap of a halide in r²SCAN+rVV10 is typically 25 to 35% too narrow, by our tests."], "caution": "Some of these results are doubtful; see the notes after them.", "values": {"formation_energy_with_its_atom_put_in_its_element_eV": 2.61, "the_same_with_no_atom_moved_eV": 3.41, "element_as": "solid Br₂ (space group Cmce)", "change_of_net_moment_muB": null}, "structure": {"cell": {"a": 12.579, "b": 3.881, "c": 7.606, "beta": 107.85}, "sites": [["Tl", "2a", 0, 0, 0], ["Ta", "2b", 0, 0.4719, 0.5], ["O", "2b", 0, 0.9982, 0.5], ["Br", "4c", 0.1542, 0.5055, 0.8091], ["Cl", "4c", 0.136, 0.5064, 0.3412]], "relaxed_in": "r²SCAN+rVV10", "starting_structure": "a calculated one from the Open Quantum Materials Database"}, "ground_state": {"method": "r²SCAN+rVV10", "program": "dft", "energy_above_hull_meV_per_atom": 0, "magnetic_order": "none"}, "notes_on_the_results": {"notes": ["Relaxing moves the nearest atom, Ta, by 0.39 Å outwards.", "It has no moment in this cell, where both spins share an odd number of electrons equally, though a lone vacancy would have at least one unpaired. The crystal's gap in r²SCAN+rVV10 is 2.14 eV, and the vacancy leaves 1.0 electrons in the conduction band or near it. Electrons or holes crowd the band of so small a cell, and an estimate of that, 0.10 eV, has been taken off the energy. Even so, the vacancy's energy can lie 0.5 eV from a lone one's.", "A learned potential (PET-OMat) gave DFT its first guess, and found no other low minimum by pushing the atoms around this vacancy. From the undistorted crystal, DFT reached the same energy."]}, "run_times": {"this_property": ["The learned potential PET-OMat, relaxations of a supercell with a vacancy (62 atoms, 1 defect position): 70 s on 16 vCPUs (AMD EPYC).", "r²SCAN+rVV10 relaxation in a fixed cell, 3 runs (6 k-points): from 43 s (62 atoms, 7 steps) to 77 s (62 atoms, 9 steps) on 16 vCPUs (Intel Xeon), summing to 3.1 min.", "r²SCAN+rVV10 single point, 6 runs (62 atoms): from 30 s (6 k-points) to 2.1 min (6 k-points, spin-polarised) on 16 vCPUs, summing to 7.7 min.", "r²SCAN+rVV10 single point, 2 runs (7 atoms): 14 s (54 k-points) and 26 s (135 k-points) on 4 vCPUs (Intel Xeon).", "Together these used 3.2 vCPU-hours.", "Its runs, timed or not, include those on the perfect crystal, but not any shared ones behind its element's energy."]}}